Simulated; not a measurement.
{"material": "amorphous Zn₅₄In₄₆ oxide", "nominal_atomic_percent": {"In": 20.63, "O": 55.16, "Zn": 24.22}, "how_its_cells_were_made": "The learned potential PET-MAD-S 1.6 cooled 6 melts of about 97 atoms (starting temperature 2900 to 3100 K) at 63 to 610 K/ps, with its pressure corrected to DFT's, to 45% of their starting temperature, and then to 300 K in a few ps. VASP, in r²SCAN+rVV10 without spin, then relaxed each glass's atoms and volume at 0 K. Springs kept the hot anions from pairing. So fast a quench leaves more disorder than a real glass has, and the composition may really crystallise or unmix.", "cell": "Number 3 of 6. One cell's values scatter about the glass's.", "atoms_in_the_cell": {"In": 20, "O": 53, "Zn": 23}, "structure": {"method": "A learned potential's quench, last relaxed in r²SCAN+rVV10 by our DFT code.", "cubic_cell_side_angstrom": 10.736, "positions_angstrom": {"In": [[0.57, 2.45, 0.57], [0.61, 9.24, 9.71], [7.21, 10.53, 3.53], [5.01, 4.97, 8.93], [3.04, 7.24, 9.91], [8.07, 10.2, 9.61], [0.5, 1.18, 8.16], [5.37, 8.77, 1.44], [8.81, 9.2, 6.65], [5.99, 7.51, 7.17], [8.51, 7.84, 1.19], [1.48, 4.43, 3.11], [6.96, 6.48, 4.15], [6.84, 4.16, 6.61], [3.59, 1.07, 3.03], [1.11, 10.14, 5.04], [8.75, 6.71, 8.66], [6.43, 3.24, 3.6], [2.22, 8.38, 2.22], [8.05, 2.94, 9.52]], "O": [[5.12, 2.28, 2.22], [10.34, 8.09, 8.33], [2.16, 6.28, 6.58], [6.71, 10.29, 1.34], [9.35, 0.16, 8.03], [0.24, 4.46, 1.33], [9.33, 6.32, 10.62], [7.82, 1.76, 3.43], [8.52, 2.97, 7.3], [5.19, 10.7, 4.09], [2.82, 3.81, 4.76], [2.81, 9.29, 9.37], [8.64, 6.4, 2.71], [0.24, 6.24, 4.18], [7.62, 7.69, 5.75], [10.08, 1.43, 1.81], [6.65, 7.33, 0.52], [0.55, 9.35, 2.98], [4.28, 0.98, 7.26], [7.02, 5.74, 8.12], [7.85, 4.58, 4.8], [5.5, 5.87, 5.76], [3.45, 10.16, 1.68], [3.84, 7.5, 1.07], [2.31, 2.68, 1.84], [4.24, 1.58, 10.44], [7.55, 10.69, 5.73], [3.81, 4.03, 7.46], [4.56, 6.94, 8.6], [7.57, 8.59, 8.39], [10.48, 8.58, 5.6], [10.19, 2.84, 9.5], [7.7, 3.93, 0.59], [1.87, 5.54, 9.5], [2.46, 1.05, 4.72], [5.49, 7.83, 3.34], [2.63, 8.67, 4.39], [4.61, 4.85, 0.22], [1.13, 0.62, 10.14], [1.2, 7.78, 0.4], [1.48, 10.36, 7.17], [2.58, 6.2, 2.97], [8.65, 9.15, 2.94], [6.2, 3.31, 8.57], [5.94, 5.11, 2.77], [6.99, 1.15, 9.83], [5.73, 2.69, 5.51], [10.37, 1.01, 5.24], [1.08, 2.97, 7.23], [4.84, 9.15, 6.56], [10.68, 3.54, 4.23], [9.51, 9.46, 0.16], [9.88, 5.65, 7.09]], "Zn": [[3.81, 2.51, 6.06], [8.76, 1.37, 6.3], [5.65, 0.36, 6.03], [3.03, 0.1, 10.59], [1.98, 6.88, 4.76], [5.13, 1.75, 8.75], [0.5, 5.93, 0.03], [3.92, 3.22, 0.85], [2.02, 4.67, 7.82], [3.33, 9.93, 7.53], [0.48, 7.16, 6.86], [9.71, 5.09, 5.04], [6.43, 5.4, 0.82], [10.01, 10.32, 1.94], [9.98, 7.87, 3.8], [4.52, 8.88, 4.66], [10.18, 3.91, 7.75], [3.74, 5.2, 5.78], [1.21, 2.48, 5.31], [4.38, 6.1, 2.43], [9.09, 4.9, 1.51], [9.7, 2.02, 3.59], [5.96, 1.24, 0.79]]}}, "density": {"method": "The volume that VASP's r²SCAN+rVV10 gave after the learned potential's quench.", "known_error": "It was 4% from the measured density (root mean square) in 45 oxide glasses and dense films.", "g_per_cm3": 6.24}, "thermal_conductivity": {"method": "Calculated by the harmonic theory of Allen and Feldman, in r²SCAN+rVV10 without spin, by our plane-wave PAW DFT code. That relaxed the cell's atoms again at its volume, to 0.003 eV/Å, and found its force constants by perturbation theory, at 500 eV and Γ. They were interpolated to 4×4×4 wavevectors, with the long-ranged forces of the Born charges. A mode's diffusivity sums its couplings to the others by the heat flux, and we gave that sum's delta function a Gaussian's standard deviation of 0.96 meV, which is four spacings of the lower half of the modes. The modes have Bose–Einstein statistics, and the structure is frozen at every temperature. Anharmonicity, the long free paths of sound waves, any electrons' heat and a film's interfaces are left out.", "known_error": "It usually reads low, and it failed its check on films. For about 55 bulk oxide glasses at room temperature, it gave a median 0.8 of the measured value, and 0.65 to 1.1 for eight in ten. About a quarter of those were measured as diffusivities, which we multiplied by our own heat capacities. For 19 oxide and nitride films the median was 0.8 too, but that range was 0.5 to 1.6, and it predicted the changes between one laboratory's films no better than assuming none. In–Zn and In–Ga–Zn oxides read 0.45 to 0.75, and no oxide of Hf or Zr could be checked. Other temperatures are nearly unchecked, and the cold values can be much lower still, as Si₃N₄'s was at 100 K.", "at_300_k_w_per_m_k": 0.738, "along_x_y_and_z_at_300_k_w_per_m_k": [0.774, 0.749, 0.692], "by_temperature_w_per_m_k": {"100 K": 0.443, "150 K": 0.564, "200 K": 0.646, "250 K": 0.701, "300 K": 0.738, "400 K": 0.783, "500 K": 0.807, "600 K": 0.821}}, "dielectric_response": {"method": "Perturbation theory in r²SCAN+rVV10 by our DFT code, on a shifted 2×2×2 mesh, with the ions' part from the harmonic modes at Γ. One soft mode can dominate that part in a cell.", "known_error": "These weren't themselves checked against measurements. In 356 oxide cells both constants were a median 2% above those of a method in VASP, whose static constant erred by about 25% against measured oxides. That one was 1.6 to 1.8 times too high for five of nine films with much La or Zr, and only 0.4 to 0.6 of the four highest measured constants, those of Nb₂O₅, SrTa₂O₆, LaLuO₃ and a bismuth borate.", "electronic_dielectric_constant": 4.54, "static_dielectric_constant": 14.3, "mean_born_charges_e": {"In": 3.2, "O": -2.12, "Zn": 2.09}}, "notes_on_the_results": {"remarks": ["1 of the 6 melts showed Bragg peaks at first, and ended amorphous only when cooled again, faster."]}, "run_times": ["r²SCAN+rVV10 relaxation, perturbation theory with a field and Allen–Feldman sums in our DFT code (96 atoms): 723 s on 16 vCPUs (AMD EPYC)."]}